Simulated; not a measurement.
{"formula": "K2S3O6", "space_group": "Pnma", "property": "elastic stiffness", "method": {"name": "r²SCAN, from the stresses under strains of about 1% with the atoms relaxed, at 0 K", "program": "dft", "known_error": "In our tests of r²SCAN on semiconductors and insulators without moments, the bulk modulus was typically 6% from the measured one (167 crystals), and the shear modulus 4%, mostly too high (57)."}, "notes": ["The constants are the independent ones, in Voigt's notation, with x along a and y in the plane of a and b.", "The first three moduli are a polycrystal's, as Hill's means of Reuss's and Voigt's bounds, and they give the sound speeds and the Debye temperature. The hydrostatic bulk modulus is a single crystal's, in the limit of zero pressure. The minimum conductivity is Cahill's estimate of what vibrations alone would carry in the same solid fully disordered, at high temperature, and isn't the crystal's.", "An elastically stable crystal can still have unstable vibrations.", "The remaining notes are on the crystal's structure and ground state.", "The gap in r²SCAN is typically 20 to 30% too narrow, by our tests."], "caution": "The crystal's structure or ground state is in some doubt; see the notes after the results.", "values": {"bulk_modulus_GPa": 18.7, "shear_modulus_GPa": 8.7, "young_modulus_GPa": 22.5, "poisson_ratio": 0.3, "elastically_stable": true, "elastic_constants_GPa": {"C11": 46.7, "C12": 12.6, "C13": 12.4, "C22": 34.1, "C23": 12.2, "C33": 21.6, "C44": 8.0, "C55": 7.8, "C66": 7.6}, "density_g_per_cm3": 2.33, "hydrostatic_bulk_modulus_GPa": 17.7, "bulk_modulus_bounds_GPa": [17.7, 19.6], "shear_modulus_bounds_GPa": [8.3, 9.0], "universal_anisotropy_index": 0.56, "bulk_over_shear_modulus": 2.16, "young_moduli_along_x_y_z_GPa": [38.4, 26.4, 15.8], "linear_compressibilities_along_x_y_z_per_TPa": [8.75, 14.2, 33.3], "longitudinal_sound_speed_km_per_s": 3.6, "transverse_sound_speed_km_per_s": 1.93, "mean_sound_speed_km_per_s": 2.15, "debye_temperature_K": 247, "minimum_lattice_thermal_conductivity_W_per_m_K": 0.62}, "measured": ["Measured: density 2.304 g/cm³ (orthorhombic).", "Measured: density 2.32 g/cm³ (K5_1 type)."], "structure": {"cell": {"a": 9.819, "b": 5.726, "c": 13.688}, "sites": [["K", "4c", 0.1322, 0.25, 0.0906], ["K", "4c", 0.1766, 0.25, 0.7607], ["S", "4c", 0.0313, 0.25, 0.3216], ["S", "4c", 0.0929, 0.25, 0.4699], ["S", "4c", 0.3053, 0.25, 0.4697], ["O", "4c", 0.3255, 0.25, 0.5757], ["O", "4c", 0.3838, 0.25, 0.1651], ["O", "8d", 0.0828, 0.0375, 0.2761], ["O", "8d", 0.1445, 0.5381, 0.9227]], "relaxed_in": "r²SCAN", "starting_structure": "a measured one from the Crystallography Open Database"}, "ground_state": {"method": "r²SCAN", "program": "dft", "energy_above_hull_meV_per_atom": 41, "magnetic_order": "none"}, "notes_on_the_results": {"notes": ["The remaining notes are on the crystal's structure and ground state.", "The crystal's relaxation moved far from the starting structure."]}, "run_times": {"this_property": ["r²SCAN relaxation in a fixed cell for the elastic constants, 3 runs (44 atoms, 45 k-points): from 5 s (7 steps) to 5 s (9 steps) on one H100 GPU, summing to 15 s.", "r²SCAN relaxation in a fixed cell for the elastic constants, 4 runs (44 atoms, 45 k-points): from 18 s (2 steps) to 2.2 min (9 steps) on 16 vCPUs, summing to 4.7 min.", "Together these used 74 vCPU-minutes and 15 s of an H100."]}}